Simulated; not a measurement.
{"material": "amorphous Si₇₃Ti₁₇B₁₀ oxide", "family": "silicate glasses and oxynitrides", "design": {"base": "Si", "second": "Ti", "second_percent": 17, "third": "B", "third_percent": 10, "fourth": null, "fourth_percent": 0, "nitrogen": 0}, "nominal_atomic_percent": {"B": 3.39, "O": 66.1, "Si": 24.75, "Ti": 5.76}, "method": "One cell of this glass, which learned potentials quenched from the melt and DFT then relaxed. One cell's values scatter about the glass's. Springs kept the hot anions from pairing. So fast a quench leaves more disorder than a real glass has, and the composition may really crystallise or unmix. VASP then calculated the cells in r²SCAN+rVV10 at one k-point, without spin. A cell counts as relaxed if no force is over 0.15 eV/Å. A learned potential proposes how the ions follow a strain or a field, and directions in which it slides are pinned. That can leave one cell's modulus a fifth too high. The moduli are Voigt's averages, an upper bound. Neighbours are counted within 1.32 times the cation's usual distance to its three nearest anions, and their means are over the cations. The mean bond length averages each kind of bond's median. The formation energy is from the elements' crystals and molecules, whose runs had their own cutoff and k-meshes, with no correction. The electrons' responses are plain r²SCAN's. The spectrum is of independent electrons on a finer mesh, with the empty bands raised by HSE06's shift. Tauc's line is fitted where α is 30,000 to 200,000 per cm, and no gap is given where it ends well below the cells' lowest transitions. The index is at 633 nm, from ε∞ in a finite field, with that spectrum's dispersion.", "check_against_measurements": {"summary": "Against measurements on dense films and bulk glasses of oxides and oxynitrides, this method's mean error, and its root-mean-square error in a change, were: density 1% low and 5% (45 cases); Young's modulus 18% low and 21% (29 cases); index 1% high and 3% (34 cases); dielectric constant κ 3% low and 37% (76 cases); Tauc gap 13% low and 23% (31 cases, and 1 with no value). Over amorphous materials of all sorts, they were 1% high and 2% for 50 bond lengths, and 1% high and 13% for 53 coordination numbers. No formation energy or thermal conductivity was compared.", "properties": {"density": {"bar": "met", "least_change_taken_as_resolved": "12%"}, "Young's modulus": {"bar": "missed, with an error in a change of 21% (23% among films), against a bar of 11% and 64% for predicting no change", "least_change_taken_as_resolved": "26%"}, "refractive index": {"bar": "missed, with an error in a change of 4.1% among films, against a bar of 3.5% and 19% for predicting no change", "least_change_taken_as_resolved": "7%"}, "dielectric constant κ": {"bar": "missed, with an error in a change of 37% (45% among films), against a bar of 15% and 90% for predicting no change", "least_change_taken_as_resolved": "57%"}, "Tauc gap": {"bar": "missed, with an error in a change of 23%, against a bar of 9% and 39% for predicting no change", "least_change_taken_as_resolved": "26%"}, "mean bond length": {"bar": "missed, with an error in a change of 2.7% among films, against a bar of 2% and 22% for predicting no change", "least_change_taken_as_resolved": "4%"}, "mean coordination number": {"bar": "missed, with an error in a change of 13% (15% among films), against a bar of 10% and 69% for predicting no change", "least_change_taken_as_resolved": "17%"}}}, "atoms_in_the_cell": {"B": 4, "O": 64, "Si": 24, "Ti": 5}, "density_g_per_cm3": 2.234, "youngs_modulus_gpa": 49.232, "mean_coordination": 3.939, "mean_bond_length_angstrom": 1.632, "formation_energy_ev_per_atom": -2.948, "static_dielectric_constant": 4.449, "refractive_index": 1.538, "tauc_gap_ev": 5.142, "bulk_modulus_gpa": 27.41, "shear_modulus_gpa": 20.502, "electronic_dielectric_constant": 2.322, "hse06_gap_between_levels_at_gamma_ev": 4.474, "failures": [], "structure_from_the_learned_potential": {"cubic_cell_side_angstrom": 11.388, "positions_angstrom": {"B": [[10.218, 8.995, 8.435], [2.732, 11.093, 3.221], [6.44, 9.03, 5.461], [5.514, 2.185, 6.653]], "O": [[0.368, 6.545, 3.64], [5.43, 2.488, 0.253], [0.87, 3.224, 0.121], [8.84, 0.144, 7.03], [4.243, 11.259, 7.674], [5.35, 6.011, 7.818], [4.618, 1.718, 5.731], [7.553, 2.06, 10.129], [6.743, 10.556, 8.261], [7.673, 6.972, 6.886], [11.337, 9.844, 8.241], [9.82, 8.425, 3.515], [2.501, 0.724, 4.178], [7.368, 1.366, 2.979], [8.592, 10.493, 2.333], [10.978, 11.249, 5.387], [7.012, 0.33, 0.585], [0.5, 2.209, 2.707], [11.155, 10.459, 10.963], [9.659, 8.788, 9.644], [0.471, 7.919, 10.554], [3.143, 2.621, 2.359], [5.339, 0.593, 9.936], [5.919, 10.568, 2.606], [5.9, 5.721, 5.366], [7.423, 4.488, 8.015], [9.707, 5.758, 8.001], [6.682, 6.017, 2.962], [5.452, 4.425, 9.864], [2.072, 10.528, 6.364], [4.185, 4.632, 0.934], [0.407, 8.473, 5.266], [6.651, 1.45, 6.876], [3.068, 7.806, 10.737], [6.816, 10.328, 5.689], [9.295, 3.2, 2.523], [0.666, 1.134, 9.041], [1.09, 3.691, 8.822], [2.313, 1.937, 7.192], [2.279, 5.012, 2.8], [11.181, 4.968, 1.698], [9.532, 3.053, 8.768], [9.818, 2.336, 0.112], [3.506, 10.003, 3.362], [9.971, 8.597, 0.954], [9.887, 6.623, 5.456], [7.677, 8.102, 1.903], [6.94, 8.386, 4.354], [4.812, 9.423, 9.594], [3.181, 3.294, 10.317], [1.516, 6.987, 1.327], [2.179, 0.147, 2.04], [9.84, 8.366, 7.304], [2.488, 10.342, 10.148], [11.193, 2.336, 6.828], [4.709, 4.341, 3.515], [5.619, 8.293, 6.301], [4.147, 9.779, 0.757], [9.032, 2.062, 4.865], [5.227, 3.321, 7.377], [8.665, 4.557, 10.355], [7.184, 3.711, 4.133], [1.729, 5.552, 10.478], [5.083, 8.07, 2.526]], "Si": [[4.664, 9.608, 2.266], [7.243, 0.005, 2.146], [6.575, 7.612, 2.966], [6.098, 6.748, 6.588], [8.869, 4.569, 8.715], [3.635, 9.311, 10.689], [9.256, 6.88, 6.912], [5.255, 10.792, 8.848], [1.966, 1.624, 2.771], [10.789, 7.515, 4.436], [10.645, 8.908, 10.952], [5.83, 4.517, 8.297], [6.346, 1.358, 10.931], [8.238, 2.618, 3.555], [0.941, 2.346, 7.965], [4.566, 3.717, 11.024], [1.708, 7.017, 11.117], [3.589, 4.183, 2.384], [9.021, 8.935, 2.213], [1.677, 3.926, 10.332], [0.973, 5.843, 2.341], [7.243, 11.322, 6.927], [8.93, 2.89, 10.323], [6.128, 4.906, 3.998]], "Ti": [[9.977, 1.218, 6.075], [3.247, 0.677, 6.358], [10.858, 3.181, 1.449], [0.447, 9.951, 6.262], [0.877, 10.884, 9.637]]}}, "structure_relaxed_by_dft": {"cubic_cell_side_angstrom": 11.376, "positions_angstrom": {"B": [[10.212, 8.997, 8.432], [2.723, 11.085, 3.209], [6.43, 9.022, 5.453], [5.514, 2.177, 6.64]], "O": [[0.338, 6.525, 3.639], [5.426, 2.477, 0.264], [0.874, 3.205, 0.123], [8.86, 0.135, 7.019], [4.259, 11.252, 7.653], [5.325, 6.008, 7.819], [4.618, 1.713, 5.709], [7.542, 2.053, 10.115], [6.755, 10.553, 8.252], [7.649, 6.993, 6.904], [11.337, 9.846, 8.235], [9.801, 8.431, 3.529], [2.483, 0.729, 4.174], [7.345, 1.373, 2.972], [8.585, 10.493, 2.34], [11.001, 11.236, 5.379], [7.004, 0.316, 0.58], [0.483, 2.218, 2.718], [11.153, 10.455, 10.951], [9.647, 8.797, 9.642], [0.469, 7.909, 10.539], [3.142, 2.618, 2.363], [5.33, 0.592, 9.921], [5.909, 10.558, 2.61], [5.911, 5.712, 5.378], [7.41, 4.502, 8.017], [9.692, 5.76, 8.004], [6.679, 6.008, 2.959], [5.447, 4.412, 9.862], [2.109, 10.495, 6.336], [4.175, 4.625, 0.938], [0.397, 8.456, 5.281], [6.66, 1.445, 6.851], [3.07, 7.797, 10.735], [6.824, 10.316, 5.678], [9.266, 3.206, 2.498], [0.65, 1.142, 9.032], [1.088, 3.693, 8.812], [2.317, 1.92, 7.188], [2.266, 5.005, 2.797], [11.168, 4.961, 1.673], [9.518, 3.045, 8.746], [9.822, 2.304, 0.099], [3.494, 9.995, 3.354], [9.973, 8.597, 0.967], [9.848, 6.616, 5.454], [7.669, 8.103, 1.894], [6.923, 8.369, 4.347], [4.823, 9.404, 9.576], [3.179, 3.28, 10.309], [1.505, 6.992, 1.335], [2.17, 0.162, 2.026], [9.826, 8.364, 7.305], [2.495, 10.327, 10.121], [11.187, 2.34, 6.809], [4.7, 4.351, 3.524], [5.593, 8.293, 6.291], [4.149, 9.785, 0.749], [9.036, 2.047, 4.839], [5.226, 3.306, 7.378], [8.665, 4.537, 10.358], [7.181, 3.709, 4.142], [1.732, 5.542, 10.483], [5.072, 8.06, 2.516]], "Si": [[4.656, 9.601, 2.261], [7.23, 0.007, 2.145], [6.567, 7.604, 2.953], [6.078, 6.754, 6.594], [8.857, 4.565, 8.715], [3.643, 9.301, 10.672], [9.232, 6.882, 6.916], [5.263, 10.777, 8.832], [1.952, 1.631, 2.771], [10.764, 7.506, 4.442], [10.637, 8.902, 10.949], [5.815, 4.514, 8.293], [6.339, 1.348, 10.919], [8.225, 2.617, 3.544], [0.943, 2.345, 7.953], [4.563, 3.705, 11.021], [1.708, 7.012, 11.113], [3.583, 4.18, 2.392], [9.013, 8.935, 2.218], [1.676, 3.918, 10.324], [0.96, 5.838, 2.34], [7.258, 11.311, 6.912], [8.926, 2.872, 10.309], [6.126, 4.906, 4.004]], "Ti": [[9.986, 1.208, 6.052], [3.255, 0.668, 6.343], [10.84, 3.175, 1.441], [0.471, 9.939, 6.262], [0.879, 10.88, 9.627]]}}, "run_times": ["melt and quench on the learned potential PET-MAD-S 1.6 (with VASP's single points, to correct its pressure), 6 runs (97 to 103 atoms): 7,394 to 7,955 s each on 4 vCPUs (AMD EPYC, Intel Xeon).", "r²SCAN+rVV10 relaxation in VASP, 6 runs (97 to 103 atoms): 425 to 1,317 s each on 16 vCPUs (AMD EPYC).", "r²SCAN response to a field in VASP, 4 runs (97 to 103 atoms): 1,004 to 1,647 s each on 16 vCPUs (AMD EPYC, Intel Xeon).", "r²SCAN+rVV10 force constants in VASP, 4 runs (97 to 103 atoms): 687 to 1,005 s each on 16 vCPUs (AMD EPYC).", "r²SCAN+rVV10 elastic constants in VASP, 6 runs (97 to 103 atoms): 813 to 1,716 s each on 16 vCPUs (AMD EPYC, Intel Xeon).", "HSE06 levels in VASP, 4 runs (97 to 103 atoms): 143 to 294 s each on 16 vCPUs (AMD EPYC, Intel Xeon).", "r²SCAN optical spectrum in VASP, 4 runs (97 to 103 atoms): 416 to 767 s each on 16 vCPUs (AMD EPYC, Intel Xeon).", "r²SCAN response to a field in VASP (again, by damped steps, as the Born charges had missed their sum rule), 3 runs (97 to 103 atoms): 2,456 to 3,019 s each on 16 vCPUs (AMD EPYC)."]}